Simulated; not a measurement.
{"formula": "Sc5TeSe4", "space_group": "Immm", "property": "Bader charges", "method": {"name": "r²SCAN, with Bader's analysis of the density", "program": "our DFT code", "known_error": "In our tests on over 100 crystals, our DFT code's and VASP's mean charges of an element differed by 0.01 e in the median, and by about 0.3 e at most, in perchlorates, where our DFT code's match a calculation with all the electrons."}, "notes": ["A Bader charge is not an oxidation state: in a salt it's usually smaller, and in an alloy it also counts how the atoms share the space.", "Our own script averages the atoms' charges, and gives any maximum of the density on a bond between two like atoms of a non-metal or metalloid to those atoms.", "Electrons between the atoms, as in an electride, count as an atom's unless the density has a maximum there.", "The values leave out spin–orbit coupling."], "values": {"mean_charges_e": {"Sc": 1.56, "Te": -1.45, "Se": -1.59}, "mean_basin_volumes_Å3": {"Sc": 11.8, "Te": 35.4, "Se": 29.8}}, "structure": {"cell": {"a": 3.916, "b": 5.567, "c": 19.623}, "sites": [["Sc", "2a", 0, 0, 0], ["Sc", "4i", 0, 0, 0.199], ["Sc", "4i", 0, 0, 0.3886], ["Te", "2d", 0.5, 0, 0.5], ["Se", "4j", 0.5, 0, 0.1003], ["Se", "4j", 0.5, 0, 0.2955]], "relaxed_in": "r²SCAN", "starting_structure": "a calculated one from the Alexandria database"}, "ground_state": {"method": "r²SCAN", "program": "our DFT code", "energy_above_hull_meV_per_atom": 74, "magnetic_order": "none"}, "run_times": {"this_property": ["Our DFT code, r²SCAN single point with Bader charges (10 atoms, 405 k-points): 33 s on 4 vCPUs (AMD EPYC)."]}}